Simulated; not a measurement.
{"formula": "Bi", "space_group": "Pm-3m", "property": "optical response and colour of a metal", "method": {"name": "r²SCAN+rVV10", "program": "dft", "known_error": "In our tests on 21 metals, its reflectance near 633 nm missed the measured one by 4 percentage points in the median, but by 19 to 28 in copper, TiN and AuAl₂, and in an earlier test by 38 in VN."}, "notes": ["The spectrum is that of independent particles, without local fields or spin–orbit coupling. The free electrons' damping isn't calculated, but taken as 0.1 eV. The transitions between bands are smeared by 0.1 eV, and their lifetimes, which would smooth peaks and dips, are left out.", "A reflectance is a flat surface's at normal incidence, and the colour is that of its mirror reflection in daylight. They and ε are means over polarisations. The film is free-standing and has that mean ε, and the sunlight is AM1.5G. The sphere is far smaller than the wavelength, and a value for a range is a mean over photon energy.", "The lowest plasmon is taken as the first energy at which ε₁ rises through zero with an ε₂ under 2, or under 5 if that zero is sharp. The strongest peak of energy loss can lie far higher.", "The remaining notes are on the crystal's structure and ground state.", "A measured crystal that otherwise matches it is reported with a distortion to a lower symmetry, which the calculated one lacks."], "structure": {"cell": {"a": 3.233}, "sites": [["Bi", "1a", 0, 0, 0]], "relaxed_in": "r²SCAN+rVV10", "starting_structure": "a calculated one from the Open Quantum Materials Database"}, "values": {"unscreened_plasma_energy_of_free_electrons_eV": 11.55, "lowest_plasmon_eV": 5.26, "interband_onset_eV": null, "reflectance_percent": {"450 nm": 98, "550 nm": 98, "633 nm": 98, "650 nm": 98}, "permittivity_at_633_nm": {"ε1": -34, "ε2": 2.0}, "interband_ε2": {"0.5 eV": 15, "0.75 eV": 3.6, "1 eV": 1.4, "1.25 eV": 0.74, "1.5 eV": 0.43, "2 eV": 0.19, "3 eV": 0.06, "5 eV": 0.04}, "plasmonic_quality_−ε1/ε2_at_633_nm": 17, "colour_CIELAB": {"L*": 99, "a*": 0, "b*": 0, "C*": 0}, "sunlight_absorbed_by_an_opaque_piece_percent": 2, "daylight_through_a_10_nm_film_percent": 28, "absorption_of_a_small_sphere_in_water_um2_per_um3": {"400 to 700 nm": 1.1, "700 to 1350 nm": 0.18}, "mean_interband_ε2_from_800_to_2500_nm": 2.8}, "ground_state": {"method": "r²SCAN+rVV10", "program": "dft", "energy_above_hull_meV_per_atom": 53, "magnetic_order": "none"}, "notes_on_the_results": {"notes": ["With the transitions between bands, the lowest plasmon lies at 5.26 eV, where the mean ε₁ rises through zero and ε₂, with the free electrons' part, is 0.19.", "Up to 8 eV, the mean ε₂ of the transitions between bands has a local peak of 9.3 at 6.4 eV. It is already over 1 at 0.3 eV, the lowest energy that is looked at, so no onset is given. But it falls under 1 higher up. Counting only energies below 5 eV, it stays there longest from 1.13 eV, and that stretch ends at 5.63 eV. A clear window, in which it stays under 1 just above the plasmon, is looked for only where the plasmon lies under 5 eV.", "Between 0.5 and 5 eV, a small sphere of it in water absorbs with its most prominent peak at 4.41 eV, where its cross-section for each volume is 2712 μm² per μm³ and ε is −3.5 + 0.17i. The sphere's plasmon needs ε₁ near −3.5 and a small ε₂.", "The remaining notes are on the crystal's structure and ground state.", "The crystal's relaxation began in space group R-3m with 1 atom in the primitive cell, and ended within 0.03 Å of the higher symmetry of space group Pm-3m.", "The crystal lies 53 meV per atom above another structure of this formula, a measured one (COD 9009658) in space group R-3m."]}, "run_times": {"this_property": ["r²SCAN+rVV10 single point with independent-particle optics (1 atom, 2,048 k-points, 10 empty bands): 6.7 min on 4 vCPUs (AMD EPYC)."]}}